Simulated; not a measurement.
{"formula": "ScZr5Ga3", "space_group": "P6_3/mcm", "property": "magnetic moments under pressure", "method": {"name": "r²SCAN, from cells of slightly less and more volume with the shape and atoms relaxed, at 0 K", "program": "dft", "known_error": "In our tests of r²SCAN on three strongly magnetic metals, the net moment's fall with pressure was within 12% of the measured one in two of them, but three times too small in YFe₂, and in 29 crystals whose d ln m/d ln V was 1 or more, another meta-GGA found no magnetic order in half, and typically differed by a factor of two in the rest."}, "notes": ["The remaining notes are on the crystal's structure and ground state.", "r²SCAN can give a metal moments that are too large, or that the real one lacks, and can choose the wrong order."], "structure": {"cell": {"a": 8.417, "c": 5.869}, "sites": [["Sc", "2b", 0, 0, 0], ["Zr", "4d", "1/3", "2/3", 0], ["Zr", "6g", 0.3337, 0, 0.25], ["Ga", "6g", 0.6656, 0, 0.25]], "relaxed_in": "r²SCAN", "starting_structure": "a calculated one from the Alexandria database"}, "values": {"log_moment_slope_with_log_volume": 1.06, "hydrostatic_bulk_modulus_GPa": 106}, "ground_state": {"method": "r²SCAN", "program": "dft", "energy_above_hull_meV_per_atom": 43, "magnetic_order": "ferromagnetic"}, "notes_on_the_results": {"notes": ["With 2% less and more volume (steps of 0.02 in ln V), and the shape and atoms relaxed, in the same magnetic order, the pressure changes by +2.20 and −2.04 GPa, which is a bulk modulus of 106 GPa. Each 1% of volume changes a by 0.32% and c by 0.37%.", "The integral of the spin density's size, which is 0.20 μB per atom, changes by −2.08% when squeezed and by +2.14% when stretched, so d ln m/d ln V is 1.06. The net moment changes by +0.001 and 0.000 μB per formula unit."]}, "run_times": {"this_property": ["r²SCAN relaxation in a fixed cell, 5 runs (18 atoms, 324 k-points, spin-polarised): from 46 s (3 steps) to 87 s (4 steps) on 16 vCPUs (Intel Xeon), summing to 5.3 min."]}}